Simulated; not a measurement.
{"property": "binding energies and charge levels of a defect pair", "host": "polar orthorhombic HfO₂", "formula": "HfO2", "space_group": "Pca2_1", "defect": "Sc on a site of Hf next to Sc on a site of Hf", "symbol": "Sc_Hf–Sc_Hf", "method": "The defects' values and the gaps are calculated by DFT, and not measured. The main ones are the hybrid HSE06's, with PBE0's and r²SCAN's beside them where those were obtained. The program is the DFT code, a plane-wave PAW code, at 420 eV, with one mean-value k-point in each supercell. In every functional the cell is held at r²SCAN's lattice, and the host's sites and the distances between them are r²SCAN's. At each charge r²SCAN relaxed many starts in the small cell (sites, bonds made or broken, spins and random moves), and the best of those in the main cell. HSE06 then relaxed the best few at the charges that might be stable, with further starts where a carrier might settle on one atom. PBE0, whose gap is wider, relaxed HSE06's lowest states again. Charged cells have Kumagai and Oba's correction (Phys. Rev. B 89, 195205), by our own code, with the static permittivity. Band edges are the perfect crystal's in the same functional, a hybrid's from a coarse mesh plus r²SCAN's change to a fine one, and they aren't shifted to the measured gap. As a check of the size, r²SCAN's lowest structures were relaxed again in the large cell. There is no spin–orbit coupling, dispersion term or vibrational energy. Each run's spin is collinear and fixed. Open shells with no net spin were tried only on dangling bonds in a covalent crystal, or where some moments had turned over by themselves. Holes on separate anions were mostly tried only with parallel spins, so their net spin is undecided.", "known_error": "Against 60 measured levels of pairs, most of them in Si and none a deep one in an oxide, this method's HSE06 missed by 0.09 eV on average and by at most 0.42, so close levels or spins may be in the wrong order, and 14 of the 60 came out metastable or at or beyond a band's edge. Against 18 measured binding energies HSE06 missed by 0.21 eV on average and by at most 0.74, nearly always binding too strongly. Other functionals' values weren't checked against measurements. Levels in wide-gap oxides and nitrides are probably less sure, since they move with the share of exact exchange. The large cell moved about 95% of r²SCAN's levels and bindings by 0.09 eV or less, though it tends to move a layered host's further. Searching 61 defects again, with three times the random moves, found a lower state in HSE06 for 5 of them, by 0.2 to 0.5 eV, and at 7 of 183 stable charges.", "definitions": "The two parts are nearest neighbours of their kinds of site, and an interstitial lies beside its partner or on an atom beside it. A binding energy is the separate parts' energy less the pair's, so it's positive where they attract. At a fixed charge the parts share it in the cheapest way that their counted states allow, which may leave a hole (h⁺) or an electron (e⁻) to the crystal. At a given Fermi level each has its own stable charge, and electrons come and go at that level. A neutral defect is the lowest of its neutral state and its charged ones with their carriers given to the crystal, at the band's edge or self-trapped. Each charge has the lowest sites, shape and spin that were found for it, so a level may join states on unlike sites. Levels are thermodynamic. Stable charges, structures and unlabelled values are HSE06's. A level at or just beyond an edge is of a localised state, and may lie inside the real gap, above all where HSE06's is too narrow. Another functional's values are for the same charges, from its own valence band, and may lie outside its own gap. They're left out where no such state was obtained in it, or its lowest isn't counted. A state isn't counted if a carrier has over 30% of its weight spread on the far half of the atoms, so shallow, hydrogen-like levels are missing, and such a donor or acceptor shows as charged across the gap. Nor is one in which the host breaks down at an extreme charge, by joining its anions with more holes than the parts bring or by further atoms leaving their sites, though most that have a milder charge's shape do count, as do most pairs with v_O at +2. Such states weren't searched in full. A state's energy is its cell's less the perfect cell's, with its electrons exchanged at the valence band's top and no reservoir for its atoms. Its nearest atoms are in Å from its middle. An atom's moment is the spin in its share of the cell, which can be a neighbour's dangling bond's. A small v is a vacancy.", "notes_with_values_in_HSE06_unless_they_name_another_method": ["At charges of +5 and above the search is much less sure in this polar host. In HSE06, like defects in polar HfO₂ and Hf₀.₅Zr₀.₅O₂ differed there by up to 2 eV.", "Some of these results are doubtful; see the notes after them."], "band_gap_eV": {"HSE06": 6.08, "PBE0": 6.85, "r2SCAN": 4.94}, "binding_energies": {"at_fixed_charge": [{"reaction": "Sc_Hf(0) + Sc_Hf(+1) → Sc_Hf–Sc_Hf(+1)", "doubt": "Undecided, since in HSE06 it would move by -0.5 eV with the rearranged states that aren't counted.", "binding_eV": {"HSE06": 1.07, "PBE0": 1.06, "r2SCAN": 0.63, "r2SCAN_in_the_large_cell": 0.66}}, {"reaction": "Sc_Hf(0) + Sc_Hf(0) → Sc_Hf–Sc_Hf(0)", "doubt": "Undecided, since in HSE06 it would move by -0.3 eV with the rearranged states that aren't counted.", "binding_eV": {"HSE06": 1.05, "PBE0": 1.04, "r2SCAN": 0.61, "r2SCAN_in_the_large_cell": 0.6}}, {"reaction": "Sc_Hf(-1) + Sc_Hf(-1) → Sc_Hf–Sc_Hf(-2)", "binding_eV": {"HSE06": -0.17, "PBE0": -0.16, "r2SCAN": -0.16, "r2SCAN_in_the_large_cell": -0.16}}], "by_fermi_level_in_HSE06": [{"fermi_level": "the host's own trapped hole's", "reaction": "Sc_Hf(+1) + Sc_Hf(+1) + e⁻ → Sc_Hf–Sc_Hf(+1)", "doubt": "Undecided, since in HSE06 it would move by -1.8 eV with the rearranged states that aren't counted.", "binding_eV": {"HSE06": 0.86}}, {"fermi_level": "mid-gap", "reaction": "Sc_Hf(-1) + Sc_Hf(-1) → Sc_Hf–Sc_Hf(-2)", "binding_eV": {"HSE06": -0.17}}, {"fermi_level": "the conduction band's bottom", "reaction": "Sc_Hf(-1) + Sc_Hf(-1) → Sc_Hf–Sc_Hf(-2)", "binding_eV": {"HSE06": -0.17}}], "between_neutral_defects_in_HSE06": {"binding_eV": {"HSE06": 1.05}, "with_their_carriers_in_the_crystal": []}}, "stable_charges_in_HSE06": [1, 0, -2], "charge_transition_levels": [{"transition": "(+1/0)", "above_valence_band_eV": {"HSE06": 0.53, "PBE0": 0.91, "r2SCAN": -0.08, "r2SCAN_in_the_large_cell": -0.04}, "below_conduction_band_in_HSE06_eV": 5.56}, {"transition": "(0/-2)", "above_valence_band_eV": {"HSE06": 1.32, "PBE0": 1.7, "r2SCAN": 0.46, "r2SCAN_in_the_large_cell": 0.45}, "below_conduction_band_in_HSE06_eV": 4.76}], "levels_of_metastable_charges_between": [{"transition": "(0/-1)", "above_valence_band_eV": {"HSE06": 1.58, "r2SCAN": 0.54}, "below_conduction_band_in_HSE06_eV": 4.5}, {"transition": "(-1/-2)", "above_valence_band_eV": {"HSE06": 1.06, "r2SCAN": 0.38}, "below_conduction_band_in_HSE06_eV": 5.03}], "parts_alone": {"Sc_Hf": {"stable_charges_in_HSE06": [1, 0, -1], "charge_transition_levels": [{"transition": "(+1/0)", "above_valence_band_eV": {"HSE06": 0.51, "PBE0": 0.89, "r2SCAN": -0.1, "r2SCAN_in_the_large_cell": -0.1}, "below_conduction_band_in_HSE06_eV": 5.58}, {"transition": "(0/-1)", "above_valence_band_eV": {"HSE06": 0.71, "PBE0": 1.1, "r2SCAN": 0.07, "r2SCAN_in_the_large_cell": 0.08}, "below_conduction_band_in_HSE06_eV": 5.37}]}}, "states": [{"method": "HSE06", "charge": 1, "stable_for_fermi_levels_eV": [0.0, 0.53], "net_spin_μB": 1, "structure": "One Sc lies on a 7-fold site of Hf, with 7 O at 2.12 to 2.33 Å. One Sc lies on a 7-fold site of Hf, with 7 O at 2.01 to 2.33 Å. Those two atoms are 4.08 Å apart. Of the host's other atoms, these have drawn together: O–O from 2.72 to 1.46 Å. Of the host's other atoms, these have drawn apart: Hf–O from 2.14 to 3.16 Å. Its largest moments, in μB, are 0.79 on O and 0.13 on O.", "energy_eV": {"HSE06": 27175.622}, "of_which_Kumagai_Oba_correction_eV": -0.195, "nearest_atoms": ["Sc 1.33 -1.54 -0.01", "Sc -1.33 1.54 0.01", "O -2.70 2.29 1.28", "O -1.33 -0.27 -0.89", "O -0.21 2.65 -1.34", "O -0.06 2.63 1.26", "O 2.95 -0.40 -0.76", "O -0.15 -2.41 1.23", "O 2.39 -2.85 -1.31", "O 2.51 -2.81 1.24", "O -2.90 2.27 -1.30", "O 1.75 -0.40 1.78", "O 0.09 0.07 -0.82", "O -0.28 -2.52 -1.38", "O -0.71 0.21 1.82"], "next_state_found": {"method": "HSE06", "higher_by_eV": {"HSE06": 0.99}, "net_spin_μB": 3, "structure": "One Sc lies on a 7-fold site of Hf, with 7 O at 2.04 to 2.29 Å. One Sc lies on a 7-fold site of Hf, with 7 O at 2.12 to 2.27 Å. Those two atoms are 4.03 Å apart. Its largest moments, in μB, are 0.88 on O, 0.86 on O, 0.80 on O and 0.13 on O."}}, {"method": "HSE06", "charge": 0, "stable_for_fermi_levels_eV": [0.53, 1.32], "net_spin_μB": 0, "structure": "One Sc lies on a 7-fold site of Hf, with 7 O at 2.10 to 2.39 Å. One Sc lies on a 7-fold site of Hf, with 7 O at 2.01 to 2.26 Å. Those two atoms are 4.04 Å apart. Of the host's other atoms, these have drawn together: O–O from 2.72 to 1.46 Å. Of the host's other atoms, these have drawn apart: Hf–O from 2.14 to 3.20 Å.", "energy_eV": {"HSE06": 27176.148}, "of_which_Kumagai_Oba_correction_eV": 0, "nearest_atoms": ["Sc 1.34 -1.51 -0.05", "Sc -1.34 1.51 0.05", "O -2.75 2.34 1.21", "O -1.31 -0.24 -0.97", "O -0.08 2.70 1.19", "O -0.13 -2.40 1.15", "O 2.95 -0.37 -0.85", "O 2.52 -2.80 1.17", "O 2.38 -2.82 -1.38", "O -0.23 2.64 -1.39", "O 1.84 -0.40 1.72", "O -0.79 0.33 1.79", "O 0.11 0.08 -0.91", "O -2.92 2.28 -1.36", "O -0.30 -2.51 -1.46"], "next_state_found": {"method": "HSE06", "higher_by_eV": {"HSE06": 0.32}, "net_spin_μB": 0, "structure": "One O lies between the sites, with 1 O at 1.45 Å, 2 Sc at 2.10 to 2.18 Å and 1 Hf at 2.42 Å. One Sc lies on a 7-fold site of Hf, with 7 O at 2.08 to 2.33 Å. One Sc lies on a 7-fold site of Hf, with 7 O at 2.03 to 2.31 Å. A 3-fold site of O is empty, 1.22 Å from the O, 2.23 Å from the Sc and 2.35 Å from the Sc."}}, {"method": "HSE06", "charge": -1, "stable_for_fermi_levels_eV": null, "net_spin_μB": 1, "structure": "One Sc lies on a 7-fold site of Hf, with 7 O at 2.10 to 2.30 Å. One Sc lies on a 7-fold site of Hf, with 7 O at 2.05 to 2.29 Å. Those two atoms are 3.95 Å apart. Its largest moments, in μB, are 0.84 on O.", "energy_eV": {"HSE06": 27177.732}, "of_which_Kumagai_Oba_correction_eV": 0.338}, {"method": "HSE06", "charge": -2, "stable_for_fermi_levels_eV": [1.32, 6.08], "net_spin_μB": 0, "structure": "One Sc lies on a 7-fold site of Hf, with 7 O at 2.05 to 2.29 Å. One Sc lies on a 7-fold site of Hf, with 7 O at 2.06 to 2.34 Å. Those two atoms are 3.88 Å apart.", "energy_eV": {"HSE06": 27178.789}, "of_which_Kumagai_Oba_correction_eV": 0.837, "nearest_atoms": ["Sc 1.48 0.00 1.25", "Sc -1.48 0.00 -1.25", "O 0.60 1.71 0.53", "O -0.59 1.69 -2.02", "O -0.10 -1.03 -0.06", "O 0.07 -0.99 2.51", "O -2.04 1.00 0.58", "O 3.24 1.01 0.50", "O -3.24 1.01 -2.03", "O 2.03 1.00 3.11", "O 2.57 -1.40 -0.04", "O -2.55 -1.40 -2.56", "O -2.73 -1.38 -0.01", "O 2.72 -1.39 2.52", "O 0.13 -1.03 -2.60"], "next_state_found": {"method": "HSE06", "higher_by_eV": {"HSE06": 0.04}, "net_spin_μB": 0, "structure": "One Sc lies on a 7-fold site of Hf, with 7 O at 2.08 to 2.39 Å. One Sc lies on a 7-fold site of Hf, with 7 O at 2.07 to 2.35 Å. Those two atoms are 3.33 Å apart."}}], "search": {"charges_tried": [-8, -7, -6, -5, -4, -3, -2, -1, 0, 1, 2], "r2SCAN_relaxations_in_the_small_cell": 648, "r2SCAN_relaxations_in_the_main_cell": 73, "HSE06_relaxations": 55}, "host_crystal": {"lattice": "relaxed in r²SCAN", "primitive_cell_Å": ["0.0000 5.0304 0.0000", "0.0000 0.0000 5.0591", "5.2463 0.0000 0.0000"], "atoms_Å": ["Hf 0.1704 1.1720 0.0018", "Hf 5.0759 3.8585 2.5313", "Hf 2.4527 1.1720 2.5313", "Hf 2.7936 3.8585 0.0018", "O 0.6975 2.1630 1.8247", "O 4.5489 2.8675 4.3542", "O 1.9257 2.1630 4.3542", "O 3.3206 2.8675 1.8247", "O 1.2181 4.8348 3.7957", "O 4.0283 0.1956 1.2662", "O 1.4051 4.8348 1.2662", "O 3.8412 0.1956 3.7957"], "static_permittivity_in_r2SCAN_xx_yy_zz": [19.2, 23.7, 22.0], "supercells": {"small": {"atoms": 96, "nearest_image_Å": 10.5}, "main": {"atoms": 144, "nearest_image_Å": 12.4, "matrix": [[-2, 1, -1], [1, -2, -1], [-1, -2, 1]], "k_point": [0.188, 0.187, -0.25]}, "large": {"atoms": 312, "nearest_image_Å": 16}}}, "notes_on_the_results": {"notes_with_values_in_HSE06_unless_they_name_another_method": ["In HSE06 this host's cell holds several electrons about 0.5 eV under the conduction band even around isovalent Zr, so a level within 0.7 eV of that band may be partly the host's own.", "Sc_Hf–Sc_Hf(+1) has more bonds between the host's anions than at -2, so its further holes may be held by the rearranged host as much as by the defect.", "As the cell gives it, Sc_Hf–Sc_Hf would also take the charge -4 and -6 within 0.7 eV of the conduction band. That isn't counted, as those electrons may be the host's own, and so may those of any level as near to that band.", "As the cell gives it, Sc_Hf would also take the charge -5 within 0.7 eV of the conduction band. That isn't counted, as those electrons may be the host's own, and so may those of any level as near to that band.", "Sc_Hf(+1) has a state in which atoms of the host have joined or left their sites to take the further holes, which isn't counted. It would lie under the less positive charges for a Fermi level below 0.88 eV. The state that is given lies 0.53 eV above it.", "Sc_Hf(+2) has a state in which atoms of the host have joined or left their sites to take the further holes, which isn't counted. It would lie under the less positive charges for a Fermi level below 0.80 eV.", "In HSE06 the host traps a hole by itself, 0.30 eV from the band's edge, so a further one that a defect holds no more than 0.05 eV deeper isn't counted."]}, "run_times": ["search of many r²SCAN relaxations, four at a time, in the small cell, 12 runs (96 atoms): 1,806 to 3,451 s each on 16 vCPUs (AMD EPYC).", "r²SCAN relaxation, in the main cell, 74 runs: 74 to 582 s each on 8 vCPUs (AMD EPYC, Intel Xeon).", "HSE06 band edges, in the primitive cell (12 atoms): 27 s on 32 vCPUs (AMD EPYC).", "r²SCAN band edges, in the primitive cell, 2 runs (12 atoms): 8 to 29 s each on 32 vCPUs (AMD EPYC).", "HSE06 relaxation, in the main cell, 56 runs: 7 to 33 s each on one H100.", "r²SCAN relaxation, in the large cell, 8 runs: 5 to 34 s each on one H100.", "PBE0 relaxation, in the main cell, 8 runs: 6 to 15 s each on one H100.", "PBE0 band edges, in the primitive cell (12 atoms): 25 s on 32 vCPUs (AMD EPYC)."]}